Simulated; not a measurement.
{"formula": "CaTi3O(PO4)3", "space_group": "P2_1/m", "property": "electric field gradients and quadrupole couplings", "method": {"name": "r²SCAN+U (U = 1.4 eV on Ti)", "program": "dft", "known_error": "In our tests on 74 crystals, none a known magnet or with a U, 83 quadrupole couplings lay typically 10% from the measured ones, but small ones can be far off, and in four salts with nearly degenerate d orbitals Fe's Mössbauer splittings were mostly 1.6 to 3 times too large."}, "notes": ["The gradients are for atoms at rest. Vzz is the tensor's principal value of largest size. A coupling is the size of eQVzz/h, for the isotope's tabulated quadrupole moment Q (Stone, IAEA, INDC(NDS)-0833, 2021). A site's number counts its element's sites in the structure's order.", "The gradients are those of the magnetic state, whose order, uneven filling of the orbitals or slight distortion can give a site a gradient or an asymmetry that the structure's symmetry forbids. Where it makes a site's atoms differ, the largest is given. An NQR line leaves out the hyperfine field of that order, which would split it.", "The remaining notes are on the crystal's structure and ground state.", "r²SCAN+U can choose the wrong magnetic order, or give one to a crystal that really has none.", "A U can give moments to a compound with one d electron that really has none, as it does the metal SrVO₃, and VO₂, whose ions really pair."], "caution": "Some of these results are doubtful; see the notes after them.", "values": {"sites": {"Ca": {"Vzz_1e21_V_per_m2": -1.77, "asymmetry": 0.81, "isotope": "43Ca", "quadrupole_coupling_size_MHz": 1.75, "highest_NQR_line_MHz": 0.348}, "Ti1": {"Vzz_1e21_V_per_m2": -6.06, "asymmetry": 0.69, "Vzz_axis": "at 51° to its shortest bond (to O)", "isotope": "49Ti", "quadrupole_coupling_size_MHz": 36.2, "highest_NQR_line_MHz": 7.36}, "Ti2": {"Vzz_1e21_V_per_m2": 5.7, "asymmetry": 0.85, "Vzz_axis": "at 43° to its shortest bond (to O)", "isotope": "49Ti", "quadrupole_coupling_size_MHz": 34.0, "highest_NQR_line_MHz": 6.73}, "Ti3": {"Vzz_1e21_V_per_m2": 12.1, "asymmetry": 0.05, "Vzz_axis": "along a (towards a neighbouring O)", "isotope": "49Ti", "quadrupole_coupling_size_MHz": 72.1, "highest_NQR_line_MHz": 15.4}, "P1": {"Vzz_1e21_V_per_m2": 1.83, "asymmetry": 0.4}, "P2": {"Vzz_1e21_V_per_m2": 2.41, "asymmetry": 0.6}, "P3": {"Vzz_1e21_V_per_m2": 1.54, "asymmetry": 0.72}, "O1": {"Vzz_1e21_V_per_m2": 9.04, "asymmetry": 0.17, "isotope": "17O", "quadrupole_coupling_size_MHz": 5.59, "highest_NQR_line_MHz": 1.67}, "O2": {"Vzz_1e21_V_per_m2": -1.63, "asymmetry": 0.01, "isotope": "17O", "quadrupole_coupling_size_MHz": 1.01, "highest_NQR_line_MHz": 0.303}, "O3": {"Vzz_1e21_V_per_m2": 9.03, "asymmetry": 0.37, "isotope": "17O", "quadrupole_coupling_size_MHz": 5.59, "highest_NQR_line_MHz": 1.63}, "O4": {"Vzz_1e21_V_per_m2": 7.99, "asymmetry": 0.64, "isotope": "17O", "quadrupole_coupling_size_MHz": 4.95, "highest_NQR_line_MHz": 1.39}, "O5": {"Vzz_1e21_V_per_m2": 8.18, "asymmetry": 0.79, "isotope": "17O", "quadrupole_coupling_size_MHz": 5.07, "highest_NQR_line_MHz": 1.39}, "O6": {"Vzz_1e21_V_per_m2": 9.47, "asymmetry": 0.2, "isotope": "17O", "quadrupole_coupling_size_MHz": 5.86, "highest_NQR_line_MHz": 1.75}, "O7": {"Vzz_1e21_V_per_m2": 8.33, "asymmetry": 0.58, "isotope": "17O", "quadrupole_coupling_size_MHz": 5.16, "highest_NQR_line_MHz": 1.46}, "O8": {"Vzz_1e21_V_per_m2": 8.74, "asymmetry": 0.44, "isotope": "17O", "quadrupole_coupling_size_MHz": 5.41, "highest_NQR_line_MHz": 1.57}, "O9": {"Vzz_1e21_V_per_m2": 8.25, "asymmetry": 0.26, "isotope": "17O", "quadrupole_coupling_size_MHz": 5.11, "highest_NQR_line_MHz": 1.51}, "O10": {"Vzz_1e21_V_per_m2": 8.36, "asymmetry": 0.39, "isotope": "17O", "quadrupole_coupling_size_MHz": 5.17, "highest_NQR_line_MHz": 1.51}}}, "structure": {"cell": {"a": 7.537, "b": 6.477, "c": 10.317, "beta": 99.14}, "sites": [["Ca", "2e", 0.348, 0.25, 0.8082], ["Ti", "2a", 0, 0, 0], ["Ti", "2e", 0.3445, 0.25, 0.2066], ["Ti", "2e", 0.7888, 0.25, 0.4317], ["P", "2e", 0.2276, 0.25, 0.4985], ["P", "2e", 0.6746, 0.25, 0.1116], ["P", "2e", 0.7439, 0.25, 0.7612], ["O", "2e", 0.0349, 0.25, 0.4189], ["O", "2e", 0.1165, 0.25, 0.0932], ["O", "2e", 0.3604, 0.25, 0.4018], ["O", "2e", 0.4855, 0.25, 0.0326], ["O", "2e", 0.6323, 0.25, 0.2542], ["O", "2e", 0.7938, 0.25, 0.625], ["O", "2e", 0.9209, 0.25, 0.864], ["O", "4f", 0.2179, 0.5534, 0.9054], ["O", "4f", 0.2538, 0.0632, 0.5917], ["O", "4f", 0.3721, 0.5649, 0.2123]], "relaxed_in": "r²SCAN+U (U = 1.4 eV on Ti)", "starting_structure": "a calculated one from the Materials Project"}, "ground_state": {"method": "r²SCAN+U", "program": "dft", "energy_above_hull_meV_per_atom": 12, "magnetic_order": "ferrimagnetic", "kind_of_order_is_decided_in_this_method": false}, "notes_on_the_results": {"notes": ["Where the asymmetry is near 1, Vzz's sign and axis say little.", "The remaining notes are on the crystal's structure and ground state.", "The magnetic order is undecided, since the lowest states are too close to rank with confidence.", "The gap depends on the order: in r²SCAN+U and on the same k-points, another state, with opposed spins and no net moment, has a gap that is 0.05 eV narrower.", "The electrons with a U may settle in several states, and this is the lowest that a search found in this cell."]}, "run_times": {"this_property": ["r²SCAN+U single point with electric field gradients (40 atoms, 80 k-points, spin-polarised): 78 s on 16 vCPUs (AMD EPYC)."]}}